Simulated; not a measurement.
{"formula": "MgCd2Br6", "space_group": "C2/m", "property": "orbital make-up of the electronic states", "method": {"name": "r²SCAN+rVV10, with Löwdin's projections of the states", "program": "our DFT code", "known_error": "In our tests on 61 crystals, our DFT code and VASP agreed within 0.05 eV on a centre and 1 point on a share nine times in ten, but another choice of orbitals often changes a share by 10 to 60% of itself, and typically moves a centre by 0.1 eV, or by 0.3 for an early metal's d and 0.7 for a metal's p."}, "notes": ["Our DFT code projects the states on free atoms' orbitals, made orthogonal by Löwdin's method, and our own script averages over energy, so counts and shares are approximate.", "A shell's centre is the mean energy of the middle 80% of its filled states, over all its element's atoms, and its marks are the means around their 10% and 90% points. Its count includes its share of the bonds, so a formally empty shell has one too.", "In our tests against measurement (in arXiv:1505.05245 and arXiv:2007.11150), r²SCAN put the d states of Zn and Cd 1.6 to 3.2 eV too high.", "Energies are from the valence-band top, and states are counted down to −17 eV. A shell may have gaps between its marks, so its centre is a mean and needn't be a level. Weight in a distant band can pull a mark far out, and the centre too.", "The shares of the highest filled and the lowest empty state are means over any states that are degenerate with them. Those within 0.3 eV can differ, since a flatter band nearby can outweigh that state.", "These states are calculated without spin–orbit coupling, which would split Br 4p.", "The remaining notes are on the crystal's structure and ground state.", "The gap of a halide in r²SCAN+rVV10 is typically 25 to 35% too narrow, by our tests."], "caution": "Some of these results are doubtful; see the notes after them.", "structure": {"cell": {"a": 16.945, "b": 3.927, "c": 7.78, "beta": 102.07}, "sites": [["Mg", "2a", 0, 0, 0], ["Cd", "4i", 0.3342, 0, 0.6683], ["Br", "4i", 0.1619, 0, 0.0786], ["Br", "4i", 0.1664, 0, 0.5833], ["Br", "4i", 0.5016, 0, 0.7631]], "relaxed_in": "r²SCAN+rVV10", "starting_structure": "a calculated one from the Alexandria database"}, "values": {"filled_shells": {"Cd 4d": {"electrons_per_atom": 10.0, "centre_eV": -7.04, "lower_mark_eV": -7.2, "upper_mark_eV": -6.9}, "Br 4p": {"electrons_per_atom": 5.6, "centre_eV": -1.51, "lower_mark_eV": -3.3, "upper_mark_eV": -0.3}}, "shares_within_0.3_eV_of_the_valence_band_top_percent": {"Br 4p": 96, "Cd 4d": 3, "the rest": 1}, "shares_within_0.3_eV_of_the_conduction_band_bottom_percent": {"Br 4p": 23, "the rest": 77}, "shares_of_the_highest_filled_state_percent": {"Br 4p": 96, "Cd 4d": 3}, "shares_of_the_lowest_empty_state_percent": {"Br 4p": 20, "the rest": 80}}, "ground_state": {"method": "r²SCAN+rVV10", "program": "our DFT code", "energy_above_hull_meV_per_atom": 5, "magnetic_order": "none"}, "notes_on_the_results": {"notes": ["The rest of the states lies in shells that aren't named, such as most elements' outer s, or in no orbital, as between the atoms. At the conduction-band bottom it is so large that the named shells are a poor description. Most metals' empty p shells aren't projected on, so their neighbours' counts and shares take in part of that weight."]}, "run_times": {"this_property": ["Our DFT code, r²SCAN+rVV10 single point with density of states (9 atoms, 196 k-points, 1,800-point k-mesh for the density of states): 44 s on 16 vCPUs (Intel Xeon)."]}}